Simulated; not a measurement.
{"formula": "Cs2Te3", "space_group": "Cmc2_1", "property": "point defect", "of": {"defect": "Cs vacancy", "site": ["Cs", "4a", 0, 0.0802, 0]}, "method": {"name": "r²SCAN+rVV10 supercell at one k-point, searched from several starting structures in PBEsol, corrected for its size, and set against HSE06's band edges", "program": "VASP 6.6.1, with our DFT code for the band edges and the permittivity, and pydefect 0.10.1 for the correction"}, "notes": ["Charges from +3 to −1 were calculated, in a supercell of 50 atoms whose images lie 12.1 Å apart. There, at one mean-value k-point, away from Γ, VASP relaxed 13 defect structures with PBEsol, and then, with r²SCAN+rVV10, the best at each charge that the defect held. A relaxation stops, often at its first step in the second functional, once it is predicted to gain under 4 meV more in the first or 8 meV in the second, and that gain is counted. One that runs out of steps may have up to 50 meV left. The size correction (after Kumagai and Oba) uses a static permittivity of 6.0 to 14.5 by axis. Of two sites it is on the one that is lowest at a charge of +1, by 0.13 eV in PBEsol. Its other charges were started only there, and on another site its levels may differ.", "The remaining notes are on the crystal's structure and ground state.", "Without spin–orbit coupling, a narrow gap in r²SCAN+rVV10 of a compound of Sb, Te, Hg or Tl can be too wide as well as too narrow."], "values": {"host_band_gap_eV": 1.16, "stable_charges": [1, 0, -1], "transition_levels": [{"charges": "+1/0", "above_valence_band_eV": 0.22, "below_conduction_band_eV": 0.95}, {"charges": "0/-1", "above_valence_band_eV": 0.41, "below_conduction_band_eV": 0.75}], "formation_energy_with_fermi_level_at_valence_band_top_eV": {"+2": 1.14, "+1": 0.94, "0": 1.16, "-1": 1.57}, "formation_energy_with_fermi_level_in_mid_gap_eV": 0.99, "growth_for_these_energies": {"favours_the_defect": "most", "chemical_potentials_from_elements_at_0_K_eV": {"Cs": -2.17}, "in_equilibrium_with": ["solid Cs₂Te₅ from the Materials Project"]}, "opposite_growth": {"chemical_potentials_from_elements_at_0_K_eV": {"Cs": -2.0}, "in_equilibrium_with": ["solid Cs₂Te₂ from the Materials Project"], "adds_to_formation_energy_eV": 0.17}, "unpaired_electrons": {"+1": 0, "0": 1, "-1": 0}, "capture_of_a_carrier": {"charge_before": 0, "captures": "electron", "zero_phonon_line_eV": 0.75, "relaxation_energy_eV": 0.17, "mean_phonon_energy_meV": 12, "huang_rhys_factor": 14.4, "classical_barrier_to_nonradiative_capture_eV": 0.51, "emission_peak_if_radiative_eV": 0.59, "emission_width_at_300_K_eV": 0.22}}, "structure": {"cell": {"a": 8.581, "b": 12.132, "c": 8.567}, "sites": [["Cs", "4a", 0, 0.0802, 0], ["Cs", "4a", 0, 0.4095, 0.2168], ["Te", "4a", 0, 0.2808, 0.6539], ["Te", "8b", 0.2495, 0.3326, 0.8516]], "relaxed_in": "r²SCAN+rVV10", "starting_structure": "a calculated one from the Materials Project"}, "ground_state": {"method": "r²SCAN+rVV10", "program": "our DFT code", "energy_above_hull_meV_per_atom": 0, "magnetic_order": "none"}, "notes_on_the_results": {"notes": ["Aligned by the mean electrostatic potential, HSE06's valence-band top lies 0.28 eV below r²SCAN+rVV10's, and its conduction-band bottom 0.13 eV above r²SCAN+rVV10's, whose gap is 0.76 eV with the supercell's settings. These values leave out spin–orbit coupling, which narrows the ground state's gap by 0.05 eV. Unless it is said below, a deep level stays put while those edges move, so its depth changes by that edge's shift.", "At a charge of +1, one Te atom nearby moves 1.7 Å towards the site, and then has 2 Te at 2.84 to 2.97 Å. At a charge of 0, with one unpaired electron and 52% of the atoms' spin on three Te, its 8 nearest Te (at first 3.84 to 4.57 Å away) move by up to 0.1 Å outwards and 0.3 Å inwards, and its nearest Cs (at first 4.41 Å away) moves about 0.1 Å inwards. At a charge of −1, its 8 nearest Te (at first 3.84 to 4.57 Å away) move by up to 0.1 Å outwards and 0.1 Å inwards, and its nearest Cs (at first 4.41 Å away) moves about 0.2 Å inwards.", "At a charge of 0 the defect can capture an electron from the conduction-band bottom, which frees 0.75 eV. The atoms then move, by 6.1 amu^½ Å in mass-weighted distance, and give 0.17 eV to phonons, so the emission peaks at 0.59 eV. Of that relaxation, 0.05 eV is the correction for the cell's size, mostly for the ions' polarisation beyond it. The motion and its forces are only those within the cell. By the forces that set off that motion, the phonons' mean energy is 12 meV, and so the Huang–Rhys factor is 14. That makes the band 0.10 eV wide at half its height in the cold, and 0.22 eV at 300 K. The two states' parabolas cross 0.51 eV up, which is the classical barrier to capture without light. Any error in HSE06's gap passes into these energies. Stiff modes rule the phonons' mean energy, so the Huang–Rhys factor is a lower bound. In our tests in GaN, this method's emission peaks were 0.15 to 0.9 eV too low.", "At a charge of +2, where it isn't stable, the last carriers may be the band's own, which only so small a cell holds near the defect. The level (+1/0) lies inside r²SCAN's own valence band, and would leave the gap if it moved with that edge to HSE06's. The charge 0 is stable by only 0.10 eV, which is within this method's error, so it may not be stable at all. Only the nearest neighbours are listed, so longer bonds may be left out."], "on_the_method": {"known_error": "This sort of defect wasn't checked systematically, but donors' levels deeper than 0.1 eV were 0.4 eV from measured ones on average, and anion vacancies' 0.6 eV; formation energies were 0.5 eV off for Schottky and Frenkel pairs, nearly all in halides, and a like calculation of neutral oxygen vacancies was 0.8 eV off."}}, "run_times": {"this_property": ["Our DFT code, r²SCAN single point, 2 runs (10 atoms): 14 s (3×3×3 k-mesh) and 29 s (90 k-points) on 4 vCPUs (AMD EPYC).", "Our DFT code, r²SCAN single point with band energies (10 atoms, 60 k-points, bands at 78 k-points): 23 s on 16 vCPUs (AMD EPYC).", "Our DFT code, r²SCAN single point with band energies (10 atoms, 60 k-points, bands at 17 k-points): 37 s on 4 vCPUs (AMD EPYC).", "Our DFT code, HSE06 single point with band energies (10 atoms, 48 k-points, bands at 3 k-points): 2.4 min on 32 vCPUs (Intel Xeon).", "Our DFT code, r²SCAN single point with band energies (10 atoms, 48 k-points, bands at 4 k-points): 20 s on 4 vCPUs (AMD EPYC).", "Our DFT code, r²SCAN DFPT Γ-point phonons, permittivity and Born charges with their ground state (10 atoms, 60 k-points, 240-point k-mesh for the density and further k-points of its own for the field's response): 5.3 min on 16 vCPUs (Intel Xeon).", "pydefect, finite-size charge corrections, 16 runs: 2 to 3 s each on 4 vCPUs, summing to 38 s.", "Its runs, timed or not, include those on the perfect crystal, and any on an element, but not those behind its hull of competing phases."]}}